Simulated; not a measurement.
{"step": "As–H + H in a bond of the channel → bare As + H₂, in a cell of charge −1", "site": "a dangling bond on As, backed by one Al, one Ga and one In", "place": "1.1 Å into the In₀.₅Ga₀.₅As from interface 1, the upper As-terminated (001) face of In₀.₅Ga₀.₅As under Al₂O₃", "stack": "Al₂O₃ on As-terminated In₀.₅Ga₀.₅As(001)", "series": ["H that takes the H off one passivated site (at H106, a dangling bond on As, backed by one Al, one Ga and one In) in a stack of Al₂O₃ on As-terminated In₀.₅Ga₀.₅As(001), by that H", "the step X–H + H in a bond of the channel → bare X + H₂, in a cell of charge −1 (X is the site's own atom), at the dangling bonds in a stack of Al₂O₃ on As-terminated In₀.₅Ga₀.₅As(001)"], "model": "The clean cell has 247 atoms and is 11.8 × 11.7 Å in the plane. It repeats 20 Å of In₀.₅Ga₀.₅As and 12 Å of amorphous Al₂O₃, with no vacuum. The cell is a periodic stack of 20 Å of In₀.₅Ga₀.₅As(001), at its own r²SCAN lattice in the plane, and 12 Å of amorphous Al₂O₃, of about 3.2 g/cm³. The alloy is ordered, with In and Ga in alternate planes that are normal to the interface. The channel's two faces have 13 As–Al and 4 As–H bonds, and 4 As–As between their own atoms. The film has just enough oxygen to close every shell. The learned potentials NEP89 and PET-MAD melted the film and cooled it over about 110 ps, with restraints that kept the faces' chosen bonds, the layers and a small dipole, and kept it from crystallising. It was chosen from several such quenches for a clean gap and a weak field in the channel, in r²SCAN. r²SCAN made and undid 12 defects in it, to let it settle, and relaxed its atoms and its period. A real interface has many local structures, and this is only one model. Its faces' As was allowed to bond to the film's metal but not to O, which sets a large dipole. Seven As atoms there are threefold. In HSE06 the film's bands, and probably its defects' levels with them, lie 1.7 eV lower against the channel than on a cation-terminated (001) face, and the barrier for electrons is 1.1 eV in place of 2.8. Measured barriers are nearer the latter.", "method": "Plane-wave PAW DFT in our DFT code, with waves that fade out about a cutoff of 510 eV and end at 561, the one k-point (¼, ¼, ¼) and 0.01 eV of Gaussian smearing. A model of springs sketched routes for this step, with its possible partners and the sides from which they meet. A learned potential followed those, and proposed 4 routes. The meta-GGA r²SCAN took a single point at each one's top, and relaxed the ends of each, with all atoms free in a fixed lattice. It ran a climbing-image nudged elastic band of five inner images on 2 of them, and the one with about the lowest top is given, with a preference for the named bonds and for low ends. The screened hybrid HSE06 then relaxed that route's ends and band again. The values in the double range-separated hybrid HISS are single points on HSE06's structures. A charge's periodic images are removed by this study's own solution of Komsa and Pasquarello's model for layered dielectrics. A band edge is the bulk's in the same functional, lined up by the potential in its layer. Every functional's start, top and end were solved with a search for lower electronic states. This is one step at one site of one model, and another mechanism can be lower. The energies have no vibrations, tunnelling or temperature.", "known_errors": "Against 10 measured activation energies of H₂'s reaction with dangling bonds and of the H's loss, with zero-point terms, HSE06 was 0.35 eV off on average (16% of their size). That missed our marks, but beat predicting no change between like cases. The others' mean misses were: HISS 0.36 eV (17%), r²SCAN 0.39 eV (18%). At the Si and Ge of a channel, its barriers counted from H₂ in the gas were on average 0.33 eV too low (21%), and its energies to free an H atom 0.48 eV too high (18%). Some of the measured barriers count from H₂ dissolved in the oxide, which could move that first error by 0.1 eV (6%) either way. Those are all in Si, SiGe, SiC or SiO₂, and no other material's, passivant's or step's energy was checked. This stack's HSE06 barrier for holes from In₀.₅Ga₀.₅As into amorphous Al₂O₃, as a mean over its interfaces, is 1.17 eV (44%) over one laboratory's measurement. This stack's HSE06 barrier for electrons from the valence edge of In₀.₅Ga₀.₅As into amorphous Al₂O₃, as a mean over its interfaces, is 1.76 eV (52%) under the median of 2 laboratories' measurements. In 162 cases drawn at random, a wider search from another seed found a top over 0.1 eV lower in r²SCAN for 11, by up to 1.05 eV (65% of its barrier). In 124 cases, VASP's r²SCAN barrier on the same structures differed by 0.01 eV on average (0.9%). A site alone was relaxed once from the clean stack's structure, with no search for lower forms. ", "notes": ["In HSE06 and r²SCAN H249 starts on As104 alone, and not midway in a bond.", "In HSE06 and r²SCAN the end's H₂ is stretched, so it is bound to the site and not free.", "In HSE06 and r²SCAN the end lies under 0.03 eV below the top, and so is hardly a minimum.", "The two paths differ in whether As104–Al225, Al166–O209, O110–Al122 and O137–Al138 change, so some of the functionals' spread may come from that."], "conventions": "The reaction energy is the end's less the start's. Each is this route's own local minimum, with the reactants or the products side by side, and their lowest form can lie well under it. Atoms keep their numbers in the clean stack, but for added ones and the site's own H, which follow those, and z runs across the layers. Each near atom is given in one periodic image, so a bond may cross the cell's edge. An IAO charge is an atom's charge in our DFT code's intrinsic atomic orbitals. This thin cell's gap is wider than the bulk's, so it can hold a carrier on atoms that it would leave in a thick layer.", "bonds_in_HSE06": {"broken": ["As101–H248", "As104–Al225", "As104–H249", "O139–Al158", "Al155–O247", "Al166–O209"], "formed": ["As99–As104", "O137–Al138", "Al184–O214", "H248–H249"]}, "barrier_eV": {"HSE06": 1.15, "HISS": 1.2, "r²SCAN": 1.22}, "reverse_barrier_eV": {"HSE06": 0.02, "HISS": 0.03, "r²SCAN": 0.01}, "reaction_energy_eV": {"HSE06": 1.13, "HISS": 1.17, "r²SCAN": 1.21}, "eV over the neutral dangling bond alone, H₂ in the gas and an electron at the conduction edge of In₀.₅Ga₀.₅As": {"start": {"HSE06": -0.55, "HISS": -0.82, "r²SCAN": -0.53}, "top": {"HSE06": 0.6, "HISS": 0.38, "r²SCAN": 0.69}, "end": {"HSE06": 0.58, "HISS": 0.35, "r²SCAN": 0.68}}, "agreement_of_the_functionals": {"spread_of_the_barrier": "0.07 eV, or 6% of HSE06's barrier", "all_give_the_reaction_energy_one_sign": true}, "paths": {"HSE06": {"distance_along_it_angstrom": [0.0, 1.19, 2.45, 3.31, 4.2, 5.39, 6.04], "uncorrected_energy_eV": [0.0, 0.13, 0.33, 0.33, 0.89, 1.13, 1.11], "lengths_angstrom": {"In89–H249": [3.06, 3.37, 3.68, 4.02, 4.02, 4.27, 4.3], "As99–As104": [4.02, 3.48, 2.86, 2.53, 2.49, 2.47, 2.48], "As101–H248": [1.53, 1.52, 1.53, 1.53, 1.92, 2.26, 2.3], "As104–Al225": [2.75, 2.83, 3.11, 3.49, 3.63, 3.72, 3.68], "As104–H249": [1.53, 1.56, 1.82, 2.29, 2.45, 2.61, 2.69], "O137–Al138": [2.61, 2.62, 2.63, 2.55, 2.44, 2.18, 2.16], "O139–Al158": [2.17, 2.18, 2.18, 2.16, 2.2, 2.44, 2.57], "Al155–O247": [1.89, 1.9, 1.88, 1.87, 1.9, 2.62, 3.04], "Al166–O209": [2.03, 2.03, 2.03, 2.04, 2.07, 2.22, 2.45], "Al184–O214": [2.69, 2.67, 2.69, 2.69, 2.66, 2.37, 2.22], "H248–H249": [1.47, 1.67, 2.04, 1.91, 0.93, 0.79, 0.78]}}, "r²SCAN": {"distance_along_it_angstrom": [0.0, 0.4, 1.7, 2.99, 4.13, 5.17, 5.59], "uncorrected_energy_eV": [0.0, 0.02, 0.27, 0.37, 0.92, 1.19, 1.18], "lengths_angstrom": {"In89–H249": [3.04, 3.12, 3.51, 3.93, 4.04, 4.2, 4.23], "As99–As104": [3.99, 3.82, 3.29, 2.57, 2.5, 2.49, 2.49], "As101–H248": [1.54, 1.54, 1.52, 1.53, 2.0, 2.22, 2.26], "As104–H249": [1.53, 1.54, 1.6, 2.24, 2.47, 2.61, 2.66], "O110–Al122": [2.26, 2.26, 2.27, 2.25, 2.43, 2.6, 2.69], "O139–Al158": [2.17, 2.18, 2.19, 2.16, 2.23, 2.48, 2.56], "Al155–O247": [1.89, 1.89, 1.9, 1.87, 1.92, 2.7, 2.96], "Al184–O214": [2.69, 2.69, 2.67, 2.7, 2.63, 2.43, 2.27], "H248–H249": [1.43, 1.46, 1.84, 2.0, 0.89, 0.8, 0.79]}}}, "hydrogen's_vibrations_in_r²SCAN": {"moving_atoms_with_all_others_held": ["H248", "H249"], "harmonic_modes_per_cm": {"start": [418, 490, 546, 618, 1941, 2080], "top": [469, 523, 658, 729, 1072, 3386], "end": [481, 508, 596, 690, 1013, 3537]}, "note": "The top's unstable mode needs atoms that are held here, so it isn't among these, and the top's zero-point term keeps a mode too many.", "zero_point_energy_to_add_eV": {"barrier": {"H": 0.046, "D": 0.033}, "reverse_barrier": {"H": 0.001, "D": 0.001}, "reaction_energy": {"H": 0.045, "D": 0.032}}}, "rates": {"about": "Estimates as (kT/h) exp(−barrier/kT), with any zero-point term above, and with no entropy or tunnelling. They are for atoms that already lie as at that end, so the supply of a reactant isn't in them. A barrier under 0.15 eV has none, nor has a path with no top between its ends, or an end that is held or that lies over a dip. The isotope ratio is from the harmonic partition functions of the modes above. An error of 0.1 eV is a factor of 18 at 125 °C, and of 6 at 400 °C.", "forward at 125 °C": {"log10_per_second": {"HSE06": -2.2, "HISS": -2.9, "r²SCAN": -3.1}, "spread_in_decades": 0.9, "rate_over_that_with_D_for_every_moving_H": 0.7}, "forward at 400 °C": {"log10_per_second": {"HSE06": 4.2, "HISS": 3.8, "r²SCAN": 3.7}, "spread_in_decades": 0.5, "rate_over_that_with_D_for_every_moving_H": 0.8}}, "electrons_in_HSE06": {"gap of In₀.₅Ga₀.₅As, eV": 0.52, "start": {"iao_charges": {"H248": -0.03, "H249": 0.01, "As101": -0.12, "In89": 0.24, "As104": -0.17}}, "top": {"iao_charges": {"H248": 0.08, "H249": -0.03, "As101": -0.42, "In89": 0.22, "As104": -0.16}, "localised orbitals over the valence edge of In₀.₅Ga₀.₅As": [{"eV": -0.09, "spin": "both", "filling": 1.0, "largest_shares": {"As101": 0.33, "As98": 0.09, "H248": 0.06}}]}, "end": {"iao_charges": {"H248": 0.07, "H249": -0.03, "As101": -0.42, "In89": 0.23, "As104": -0.14}, "localised orbitals over the valence edge of In₀.₅Ga₀.₅As": [{"eV": 0.06, "spin": "both", "filling": 1.0, "largest_shares": {"As101": 0.38, "As98": 0.08, "H248": 0.06}}]}}, "ends_in_HSE06": {"start": [{"atom": "H248", "bonds_angstrom": {"As101": 1.531}}, {"atom": "H249", "bonds_angstrom": {"As104": 1.529}}, {"atom": "As101", "bonds_angstrom": {"H248": 1.531, "Al236": 2.434, "Ga94": 2.453, "In93": 2.728}, "bond_angles_degrees": [84.3, 86.0, 94.2, 114.5, 120.2, 125.1]}, {"atom": "In89", "bonds_angstrom": {"As97": 2.618, "As83": 2.68, "As86": 2.72, "As104": 2.815}, "bond_angles_degrees": [84.1, 104.1, 104.9, 113.4, 122.6, 124.2]}, {"atom": "As104", "bonds_angstrom": {"H249": 1.529, "Ga96": 2.479, "Al225": 2.753, "In89": 2.815}, "bond_angles_degrees": [70.1, 82.8, 84.1, 105.5, 115.7, 127.0]}], "end": [{"atom": "H248", "bonds_angstrom": {"H249": 0.781}}, {"atom": "H249", "bonds_angstrom": {"H248": 0.781}}, {"atom": "As101", "bonds_angstrom": {"Ga94": 2.358, "Al236": 2.364, "In93": 2.613}, "bond_angles_degrees": [113.7, 115.0, 124.6]}, {"atom": "In89", "bonds_angstrom": {"As97": 2.638, "As104": 2.671, "As83": 2.675, "As86": 2.693}, "bond_angles_degrees": [87.3, 100.4, 104.7, 111.1, 118.5, 125.1]}, {"atom": "As104", "bonds_angstrom": {"As99": 2.475, "Ga96": 2.549, "In89": 2.671}, "bond_angles_degrees": [93.3, 102.1, 108.7]}]}, "near_atoms_in_HSE06_angstrom": {"start": {"H249": [0.57, 0.89, -0.7], "H248": [0.14, 2.29, -0.75], "Al225": [0.2, 0.32, 1.87], "O145": [-1.31, -0.63, 1.67], "As104": [1.55, -0.26, -0.46], "O247": [1.68, 1.3, 2.21], "Ga96": [0.2, -1.36, -2.23], "As103": [-1.81, -2.2, -0.97], "As101": [-1.06, 3.24, -0.79], "Al171": [-1.32, -2.38, 1.42], "O220": [-0.99, 1.69, 2.15], "O191": [0.5, -2.73, 1.97], "Al117": [-2.56, 0.63, 2.03], "In93": [-2.67, 1.48, -2.11], "As100": [-3.6, -0.48, -0.64], "As87": [-0.99, 0.2, -3.69], "Al236": [-0.81, 3.37, 1.63], "Al223": [2.26, 2.91, 2.08], "In89": [3.38, 1.39, -1.82], "O116": [0.85, 3.99, 1.93], "Al155": [1.5, 1.14, 4.08], "As86": [1.81, 3.0, -3.35], "Ga94": [0.45, 4.71, -2.04], "As99": [4.93, -2.43, -0.46], "O139": [2.17, 2.99, 3.87], "O186": [3.62, 3.7, 1.33], "O148": [-2.19, 4.33, 2.27], "Al158": [1.12, 4.87, 3.59], "As97": [5.66, 2.18, -0.82], "As83": [4.91, 0.06, -3.57], "As98": [-3.74, 5.18, -0.85], "As85": [-0.97, -5.64, -3.49], "O137": [-1.22, -3.09, 5.7], "O214": [-5.46, 4.05, 1.95], "H105": [-5.85, -3.51, -0.31], "O209": [1.42, -3.61, 7.41], "Al184": [-5.52, 4.93, 4.49], "Al138": [-1.64, -5.51, 6.61], "Al166": [1.67, -5.45, 6.58]}, "top, those over 0.1 Å from the start": {"H249": [0.0, 0.0, 0.0], "H248": [-0.01, 0.77, -0.16], "Al225": [0.04, 0.49, 1.94], "O145": [-1.39, -0.57, 1.8], "As104": [2.43, -0.67, -0.67], "O247": [1.55, 1.28, 1.68], "Ga96": [0.57, -1.37, -2.26], "As103": [-1.63, -2.14, -0.98], "As101": [-0.65, 2.86, -0.74], "O220": [-1.14, 1.78, 2.31], "O191": [0.49, -2.63, 1.95], "Al117": [-2.66, 0.69, 2.11], "In93": [-2.48, 1.54, -2.07], "As87": [-0.82, 0.15, -3.63], "Al223": [2.15, 2.83, 1.94], "In89": [3.52, 1.41, -1.96], "Al155": [1.49, 1.12, 4.3], "As86": [1.91, 2.99, -3.42], "Ga94": [0.44, 4.53, -2.02], "As99": [4.4, -2.11, -1.06], "O139": [2.17, 2.74, 3.77], "As83": [5.06, 0.14, -3.72], "As98": [-3.68, 5.16, -0.76], "O137": [-1.31, -3.3, 5.91], "O214": [-5.52, 4.12, 2.07], "H105": [-7.15, -2.41, 0.39], "Al184": [-5.53, 4.87, 4.32], "Al138": [-1.65, -5.36, 6.55], "Al166": [1.67, -5.59, 6.51]}, "end, those over 0.1 Å from the start": {"H249": [-0.13, -0.04, -0.14], "H248": [-0.09, 0.73, -0.28], "Al225": [0.07, 0.54, 1.89], "O145": [-1.36, -0.55, 1.8], "As104": [2.43, -0.7, -0.66], "O247": [1.51, 1.32, 1.4], "Ga96": [0.57, -1.39, -2.27], "As103": [-1.65, -2.16, -0.99], "As101": [-0.71, 2.89, -0.76], "Al171": [-1.36, -2.29, 1.44], "O220": [-1.12, 1.8, 2.31], "O191": [0.5, -2.62, 1.94], "Al117": [-2.63, 0.71, 2.13], "In93": [-2.51, 1.52, -2.07], "As87": [-0.83, 0.14, -3.62], "Al223": [2.14, 2.79, 1.91], "In89": [3.51, 1.39, -1.93], "Al155": [1.49, 1.07, 4.42], "As86": [1.9, 2.97, -3.4], "Ga94": [0.42, 4.52, -2.04], "As99": [4.4, -2.14, -1.07], "O139": [2.19, 2.61, 3.74], "O148": [-2.16, 4.41, 2.22], "As97": [5.73, 2.18, -0.74], "As83": [5.05, 0.14, -3.71], "As98": [-3.69, 5.13, -0.74], "O137": [-1.29, -3.31, 5.93], "O214": [-5.52, 4.14, 2.13], "H105": [-7.15, -2.44, 0.39], "O209": [1.36, -3.48, 7.46], "Al184": [-5.53, 4.84, 4.23], "Al138": [-1.63, -5.35, 6.54], "Al166": [1.69, -5.7, 6.46]}}, "other_routes_in_r²SCAN": ["Its top lies 0.40 eV over the given one's.", "Its start relaxed to quite another structure."], "run_times": ["r²SCAN relaxation in our DFT code (247 atoms): 162 s on 16 vCPUs (AMD EPYC).", "r²SCAN single point with a search for lower states in our DFT code, 5 runs (246 to 248 atoms): 108 to 214 s each on 32 vCPUs (AMD EPYC, Intel Xeon).", "sketches of the reaction's routes from a model of springs: 4 s on 2 vCPUs (Intel Xeon).", "searches for saddles and their ends with a learned potential, and not DFT (248 atoms): 51 s on one shared H100.", "r²SCAN single point in our DFT code, 4 runs (248 atoms): 134 to 206 s each on 16 vCPUs (AMD EPYC 9755, Intel Xeon, Intel Xeon 6975P-C).", "r²SCAN relaxation of a reaction's end in our DFT code, 9 runs (246 to 248 atoms): 252 to 1,448 s each on 16 vCPUs (AMD EPYC, Intel Xeon).", "r²SCAN elastic band in our DFT code, 2 runs (248 atoms): 993 to 1,157 s each on 32 vCPUs (AMD EPYC).", "HSE06 relaxation in our DFT code (247 atoms): 280 s on 32 vCPUs (AMD EPYC).", "HSE06 single point with a search for lower states in our DFT code, 2 runs (246 to 247 atoms): 54 to 55 s each on one H200.", "HSE06 relaxation of a reaction's end in our DFT code (248 atoms): 336 s on 32 vCPUs (AMD EPYC).", "HSE06 relaxation of a reaction's end in our DFT code (248 atoms): 24 s on one H100.", "HSE06 elastic band in our DFT code (248 atoms): 217 s on one H100.", "HSE06 single point with a search for lower states in our DFT code, 3 runs (248 atoms): 52 to 54 s each on one H100.", "HSE06 relaxation of a reaction's end in our DFT code (246 atoms): 34 s on one H200.", "HISS single point with a search for lower states in our DFT code, 3 runs (248 atoms): 70 to 100 s each on one H100.", "HISS single point with a search for lower states in our DFT code, 2 runs (246 to 247 atoms): 64 to 81 s each on one H200.", "r²SCAN displacements of hydrogen in our DFT code, 3 runs (248 atoms): 517 to 1,005 s each on 16 vCPUs (AMD EPYC, Intel Xeon)."]}